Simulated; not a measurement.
{"material": "amorphous B₅₃Si₄₁P₆ oxide", "nominal_atomic_percent": {"B": 19.17, "O": 63.83, "P": 2.17, "Si": 14.83}, "how_its_cells_were_made": "The learned potential PET-MAD-S 1.6 cooled 6 melts of about 100 atoms (starting temperature 4200 to 4500 K) at 110 to 120 K/ps, with its pressure corrected to DFT's, to 45% of their starting temperature, and then to 300 K in a few ps. VASP, in r²SCAN+rVV10 without spin, then relaxed each glass's atoms and volume at 0 K. Springs kept the hot anions from pairing. So fast a quench leaves more disorder than a real glass has, and the composition may really crystallise or unmix.", "cell": "Number 2 of 6. One cell's values scatter about the glass's.", "atoms_in_the_cell": {"B": 18, "O": 62, "P": 2, "Si": 15}, "structure": {"method": "A learned potential's quench, last relaxed in r²SCAN+rVV10 by our DFT code.", "cubic_cell_side_angstrom": 10.969, "positions_angstrom": {"B": [[1.64, 2.88, 2.27], [1.39, 1.75, 5.92], [5.39, 1.45, 10.79], [7.77, 7.92, 4.51], [0.8, 8.19, 7.5], [1.3, 10.92, 9.97], [10.53, 9.07, 9.39], [7.04, 10.77, 10.59], [9.9, 7.37, 0.11], [1.58, 0.59, 1.32], [0.69, 4.8, 3.7], [4.96, 2.86, 3.56], [6.96, 1.35, 3.73], [8.97, 3.31, 10.44], [9.28, 0.55, 2.78], [9.12, 10.04, 4.59], [9.15, 0.97, 0.44], [2.31, 10.52, 5.38]], "O": [[1.34, 0.52, 5.37], [4.82, 6.38, 2.91], [4.32, 1.99, 0.46], [4.44, 9.41, 8.55], [9.89, 0.86, 1.59], [0.19, 5.55, 2.6], [6.77, 0.9, 5.01], [7.71, 7.6, 5.82], [0.63, 4.78, 6.79], [4.2, 4.07, 7.16], [2.54, 9.8, 4.27], [9.31, 2.01, 10.53], [4.42, 6.01, 8.92], [2.49, 2.29, 6.47], [2.52, 6.37, 1.53], [9.15, 3.98, 9.25], [0.17, 2.42, 5.97], [1.22, 3.52, 3.37], [2.95, 6.24, 6.71], [0.18, 10.12, 9.99], [4.41, 4.55, 0.12], [6.05, 2.16, 3.14], [3.04, 10.27, 6.51], [7.55, 1.18, 7.56], [8.0, 1.0, 2.93], [6.36, 4.91, 4.3], [8.81, 10.48, 5.86], [6.64, 7.88, 8.26], [8.42, 3.98, 0.52], [0.2, 7.2, 0.57], [2.03, 8.42, 8.05], [5.6, 6.23, 6.6], [6.89, 3.61, 7.85], [4.28, 3.56, 2.61], [1.11, 8.06, 2.89], [3.64, 8.62, 2.26], [6.68, 5.62, 10.31], [6.88, 5.48, 1.91], [10.41, 4.46, 4.61], [9.27, 3.75, 6.68], [8.13, 5.87, 7.65], [8.29, 10.93, 0.12], [4.43, 2.75, 4.82], [6.87, 10.1, 9.44], [5.02, 1.72, 7.22], [2.2, 3.49, 1.15], [4.76, 7.12, 0.35], [1.6, 5.6, 4.53], [0.66, 7.37, 6.4], [9.66, 8.28, 10.1], [5.96, 2.03, 9.66], [2.27, 10.85, 9.0], [8.85, 6.62, 0.58], [5.96, 0.32, 0.3], [10.66, 8.74, 8.05], [7.02, 7.29, 3.54], [8.58, 8.91, 4.05], [9.9, 10.79, 3.74], [1.44, 0.88, 10.96], [1.63, 1.51, 2.31], [1.74, 10.25, 1.66], [6.34, 10.01, 6.82]], "P": [[10.63, 3.88, 5.98], [6.27, 5.93, 3.26]], "Si": [[3.81, 3.4, 1.06], [7.01, 6.87, 7.06], [2.95, 9.75, 8.03], [7.76, 5.46, 0.55], [0.98, 6.76, 1.92], [7.39, 0.16, 6.3], [6.03, 9.37, 8.28], [8.33, 4.31, 7.91], [6.33, 2.12, 8.1], [4.3, 5.65, 7.35], [4.05, 2.7, 6.36], [1.51, 6.04, 6.04], [3.93, 7.13, 1.74], [2.23, 9.23, 2.8], [5.07, 5.83, 10.38]]}}, "density": {"method": "The volume that VASP's r²SCAN+rVV10 gave after the learned potential's quench.", "known_error": "It was 4% from the measured density (root mean square) in 45 oxide glasses and dense films.", "g_per_cm3": 2.1}, "thermal_conductivity": {"method": "Calculated by the harmonic theory of Allen and Feldman, in r²SCAN+rVV10 without spin, by our plane-wave PAW DFT code. That relaxed the cell's atoms again at its volume, to 0.003 eV/Å, and found its force constants by perturbation theory, at 500 eV and Γ. They were interpolated to 4×4×4 wavevectors, with the long-ranged forces of the Born charges. A mode's diffusivity sums its couplings to the others by the heat flux, and we gave that sum's delta function a Gaussian's standard deviation of 1.9 meV, which is four spacings of the lower half of the modes. The modes have Bose–Einstein statistics, and the structure is frozen at every temperature. Anharmonicity, the long free paths of sound waves, any electrons' heat and a film's interfaces are left out.", "known_error": "It usually reads low, and it failed its check on films. For about 55 bulk oxide glasses at room temperature, it gave a median 0.8 of the measured value, and 0.65 to 1.1 for eight in ten. About a quarter of those were measured as diffusivities, which we multiplied by our own heat capacities. For 19 oxide and nitride films the median was 0.8 too, but that range was 0.5 to 1.6, and it predicted the changes between one laboratory's films no better than assuming none. In–Zn and In–Ga–Zn oxides read 0.45 to 0.75, and no oxide of Hf or Zr could be checked. Other temperatures are nearly unchecked, and the cold values can be much lower still, as Si₃N₄'s was at 100 K.", "at_300_k_w_per_m_k": 0.728, "along_x_y_and_z_at_300_k_w_per_m_k": [0.575, 0.724, 0.885], "by_temperature_w_per_m_k": {"100 K": 0.367, "150 K": 0.496, "200 K": 0.593, "250 K": 0.668, "300 K": 0.728, "400 K": 0.818, "500 K": 0.881, "600 K": 0.926}}, "dielectric_response": {"method": "Perturbation theory in r²SCAN+rVV10 by our DFT code, on a shifted 2×2×2 mesh, with the ions' part from the harmonic modes at Γ. One soft mode can dominate that part in a cell.", "known_error": "These weren't themselves checked against measurements. In 356 oxide cells both constants were a median 2% above those of a method in VASP, whose static constant erred by about 25% against measured oxides. That one was 1.6 to 1.8 times too high for five of nine films with much La or Zr, and only 0.4 to 0.6 of the four highest measured constants, those of Nb₂O₅, SrTa₂O₆, LaLuO₃ and a bismuth borate.", "electronic_dielectric_constant": 2.17, "static_dielectric_constant": 3.73, "mean_born_charges_e": {"B": 2.31, "O": -1.58, "P": 3.56, "Si": 3.28}}, "run_times": ["r²SCAN+rVV10 relaxation, perturbation theory with a field and Allen–Feldman sums in our DFT code (97 atoms): 458 s on 16 vCPUs (AMD EPYC)."]}